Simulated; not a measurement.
{"formula": "Fe2IrCu", "space_group": "Cmmm", "property": "magnetic ground state among collinear orders", "method": {"name": "r²SCAN", "program": "dft", "known_error": "On metals of V to Ni other than oxides and halides in our tests, it told rightly whether a magnet has a net moment or is an antiferromagnet in 82 of 96, made strong magnets' net moments 14% too large on average, and gave moments to 13 of 22 that have no magnetic order. Its competing phases and elements may have used any of our builds. Put on one zero, their energies agreed within 0.13 meV per atom in nine of ten, but about one magnetic run in fifty ended in another state."}, "notes": ["The moments are spins alone, and a site's is that within a sphere whose radius is about 0.4 of its atom's shortest bond.", "The values with spin–orbit coupling rest on a further run, with no atom moved and the spins started along c. All the others leave it out.", "r²SCAN puts the magnetic metals Cr, Fe and Co too low in energy beside many of their compounds, so one that has been made can seem unstable, most of all where that element is among its competing phases.", "Plain r²SCAN's moments in the antiferromagnetic metals that we tested were about right where the measured ones are large, but 1 to 2 μB too high where those are about 2 μB or less. Plain r²SCAN also gives moments, small or large, to many metals that have no magnetic order."], "caution": "Some of these results are doubtful; see the notes after them.", "structure": {"cell": {"a": 5.297, "b": 6.979, "c": 2.762}, "sites": [["Fe", "4e", 0.25, 0.25, 0], ["Ir", "2c", 0.5, 0, 0.5], ["Cu", "2d", 0, 0, 0.5]], "relaxed_in": "r²SCAN", "starting_structure": "a calculated one from the Alexandria database"}, "values": {"magnetic_order": "antiferromagnetic", "kind_of_order_is_decided_in_this_method": true, "net_moment_μB_per_formula_unit": 0.0, "site_moments_μB": {"Fe": [3.14, -3.14]}, "with_spin_orbit": {"sizes_of_spin_moments_μB": {"Fe": 3.13}}, "without_it_on_the_same_k_points": {"sizes_of_spin_moments_μB": {"Fe": 3.14}}, "list_of_orders": [{"order": "the ground state's order (spins opposed in none of the Fe–Fe pairs at 2.61 Å, all at 2.76 Å and none at 3.55 Å)", "energy_meV_per_magnetic_atom": -8.5}, {"order": "parallel spins", "energy_meV_per_magnetic_atom": 0}, {"order": "spins opposed in none of the Fe–Fe pairs at 2.61 Å, half at 2.76 Å and none at 3.55 Å", "energy_meV_per_magnetic_atom": 2.6}, {"order": "spins opposed in none of the Fe–Fe pairs at 2.61 Å, none at 2.76 Å and all at 3.55 Å", "energy_meV_per_magnetic_atom": 45}, {"order": "spins opposed in all of the Fe–Fe pairs at 2.61 Å, all at 2.76 Å and all at 3.55 Å", "energy_meV_per_magnetic_atom": 105}]}, "ground_state": {"method": "r²SCAN", "program": "dft", "energy_above_hull_meV_per_atom": 89}, "notes_on_the_results": {"notes": ["By their coarse meshes of k-points, the list's energies can be several meV off.", "Spins are parallel out to 2.65 Å, and opposed in all of the Fe–Fe pairs at 2.76 Å and in none at 3.49 Å. The spins form alternating (001) layers, 2.8 Å apart.", "This is the lowest state found from 11 collinear starts. The list's distances and energies, per Fe, are from rougher runs with fewer k-points, on the structure relaxed from parallel spins. With the two compared states relaxed and with the full k-points, this state lies 13.2 meV per Fe below parallel spins. The list leaves out further states, from +109 up."]}}